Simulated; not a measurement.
{"formula": "NaC3H2O3N3·H2O", "space_group": "P-1", "property": "band gap", "method": {"name": "HSE06, without phonons or spin–orbit coupling, but for the values that name the coupling", "program": "dft"}, "notes": ["Coordinates of k are in the reciprocal axes of the conventional cell."], "values": {"band_gap_eV": 6.17, "gap_type": "direct", "valence_top_at": "zone-boundary point k = (0, 0.5, 0)", "conduction_bottom_at": "zone-boundary point k = (0, 0.5, 0)", "least_direct_gap_eV": 6.17, "band_gap_with_spin_orbit_eV": 6.17}, "measured": ["Measured: optical gap 5.06 eV (powder, UV/Vis absorption edge)."], "structure": {"cell": {"a": 3.474, "b": 9.087, "c": 9.129, "alpha": 91.43, "beta": 100.48, "gamma": 91.43}, "sites": [["Na", "2i", 0.1708, 0.3786, 0.3697], ["C", "2i", 0.1945, 0.9934, 0.3028], ["C", "2i", 0.2491, 0.7309, 0.3431], ["C", "2i", 0.3859, 0.8227, 0.1233], ["O", "2i", 0.1244, 0.1184, 0.346], ["O", "2i", 0.2297, 0.6328, 0.4349], ["O", "2i", 0.3999, 0.5825, 0.7946], ["O", "2i", 0.492, 0.8097, 0.0009], ["N", "2i", 0.1613, 0.8726, 0.3852], ["N", "2i", 0.3094, 0.9644, 0.1712], ["N", "2i", 0.3528, 0.7078, 0.2104], ["H", "2i", 0.0749, 0.8839, 0.4869], ["H", "2i", 0.3633, 0.0515, 0.1059], ["H", "2i", 0.4831, 0.4821, 0.8189], ["H", "2i", 0.451, 0.6443, 0.8854]], "relaxed_in": "r²SCAN+rVV10", "starting_structure": "a measured one from the Crystallography Open Database"}, "ground_state": {"method": "r²SCAN+rVV10", "program": "dft", "energy_above_hull_meV_per_atom": 5, "band_gap_eV": 5.16, "magnetic_order": "none"}, "notes_on_the_results": {"notes": ["Spin–orbit coupling doesn't change the gap in r²SCAN on this structure, and so is taken not to change HSE06's.", "The remaining notes are on the crystal's structure and ground state.", "Its volume ends 5% smaller than in the measured structure from which it began. The calculation leaves out thermal and zero-point expansion."], "on_the_method": {"known_error": "In our tests on 19 crystals other than halides to which it gave over 6 eV, HSE06 missed the measured gap, mostly an edge of absorption, by 0.65 eV on average, and was usually too narrow."}}, "run_times": {"this_property": ["HSE06 single point with band energies (30 atoms, 20 k-points, bands at 6 k-points): 25 s on 16 vCPUs (AMD EPYC).", "r²SCAN single point, 2 runs (30 atoms): 7 s (40 k-points) and 12 s (144 k-points) on 16 vCPUs (AMD EPYC).", "r²SCAN single point with band energies, 2 runs (30 atoms, 40 k-points): 12 s (bands at 45 k-points) and 25 s (bands at 102 k-points) on 16 vCPUs (AMD EPYC).", "r²SCAN+SOC single point with band energies (30 atoms, 40 k-points, with a search for the band edges over many further k-points): 21 s on 16 vCPUs (AMD EPYC).", "Together these used 27 vCPU-minutes.", "Of these, the runs added for a study of the band edges with spin–orbit coupling (methods run: r²SCAN, r²SCAN+SOC) used 21 vCPU-minutes.", "A calculation may also rest on runs that weren't added for it."]}}